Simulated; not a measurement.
{"formula": "Cr2Ni13", "space_group": "P-1", "property": "orbital make-up of the electronic states", "method": {"name": "r²SCAN, with Löwdin's projections of the states", "program": "our DFT code", "known_error": "In our tests on 61 crystals, our DFT code and VASP agreed within 0.05 eV on a centre and 1 point on a share nine times in ten, but another choice of orbitals often changes a share by 10 to 60% of itself, and typically moves a centre by 0.1 eV, or by 0.3 for an early metal's d and 0.7 for a metal's p."}, "notes": ["Our DFT code projects the states on free atoms' orbitals, made orthogonal by Löwdin's method, and our own script averages over energy, so counts and shares are approximate.", "A shell's centre is the mean energy of the middle 80% of its filled states, over all its element's atoms, and its marks are the means around their 10% and 90% points. Its count includes its share of the bonds, so a formally empty shell has one too.", "Energies are from the Fermi level, and states are counted down to −12 eV, or −17 for Cr 3d. A shell may have gaps between its marks, so its centre is a mean and needn't be a level. Weight in a distant band can pull a mark far out, and the centre too.", "Densities of states are of both spins, and are converged to about 5%, except beside narrow peaks and in dips. Those at the Fermi level are averaged over about 0.1 eV, so beside a steep edge they take in its tail.", "The rest of the states lies in shells that aren't named, such as most elements' outer s, or in no orbital, as between the atoms. Most metals' empty p shells aren't projected on, so their neighbours' counts and shares take in part of that weight.", "The remaining notes are on the crystal's structure and ground state.", "r²SCAN puts the magnetic metals Cr, Fe and Co too low in energy beside many of their compounds, so one that has been made can seem unstable, most of all where that element is among its competing phases.", "r²SCAN can give a metal moments that are too large, or that the real one lacks, and can choose the wrong order."], "caution": "The crystal's structure or ground state is in some doubt; see the notes after the results.", "structure": {"cell": {"a": 4.307, "b": 6.075, "c": 6.559, "alpha": 71.87, "beta": 83.76, "gamma": 89.77}, "sites": [["Cr", "2i", 0.1333, 0.269, 0.1993], ["Ni", "1a", 0, 0, 0], ["Ni", "2i", 0.0672, 0.1354, 0.6023], ["Ni", "2i", 0.2026, 0.4023, 0.7954], ["Ni", "2i", 0.268, 0.537, 0.4005], ["Ni", "2i", 0.3326, 0.669, 1.0014], ["Ni", "2i", 0.4012, 0.8031, 0.5982], ["Ni", "2i", 0.4679, 0.9319, 0.1996]], "relaxed_in": "r²SCAN", "starting_structure": "a calculated one from the Alexandria database"}, "values": {"filled_shells": {"Cr 3d": {"electrons_per_atom": 5.1, "centre_eV": -2.43, "lower_mark_eV": -4.7, "upper_mark_eV": -0.4}, "Ni 3d": {"electrons_per_atom": 8.8, "centre_eV": -2.26, "lower_mark_eV": -4.2, "upper_mark_eV": -0.7}}, "states_at_the_fermi_level_per_eV_per_atom": 1.16, "mean_states_per_eV_per_atom_in_ranges_from_the_fermi_level": {"−1.5 to 0 eV": 1.79, "−0.3 to 0 eV": 1.2, "0 to 0.3 eV": 1.2, "0 to 1.5 eV": 0.71}, "shares_at_the_fermi_level_percent": {"Ni 3d": 80, "Cr 3d": 13, "the rest": 6}, "states_at_the_fermi_level_per_eV_per_atom_of_its_element": {"Cr 3d": 1.16, "Ni 3d": 1.07}}, "ground_state": {"method": "r²SCAN", "program": "our DFT code", "energy_above_hull_meV_per_atom": 38, "magnetic_order": "ferrimagnetic", "kind_of_order_is_decided_in_this_method": false}, "notes_on_the_results": {"notes": ["Within 1.5 eV of the Fermi level the density of states, per eV and atom and averaged over about 0.1 eV, is highest (2.52) at the lower end of that range. Within 1.5 eV of the Fermi level it is lowest (0.46) at +1.15 eV.", "The remaining notes are on the crystal's structure and ground state.", "The magnetic order is undecided, since the lowest states are too close to rank with confidence.", "In its magnetic order, a distortion shifts atoms by up to 0.02 Å, which is averaged out in the structure that is given."]}, "run_times": {"this_property": ["Our DFT code, r²SCAN single point with density of states (30 atoms, 180 k-points, 1,100-point k-mesh for the density of states, spin-polarised): 15 min on 16 vCPUs (AMD EPYC)."]}}